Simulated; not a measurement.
{"formula": "CeFe4P12", "space_group": "Im-3", "property": "relaxed structure and ground state", "method": {"name": "optB86b-vdW", "program": "VASP 6.6.1", "in_general": "The crystal is relaxed with density functional theory in VASP, a plane-wave PAW code, using optB86b-vdW, a nonlocal van der Waals functional, with spin. DFT starts from a learned potential's guess (PET-MAD or PET-OMat) where that lies near the starting structure, and from the starting structure too where the guess goes far. A few collinear magnetic orders are tried wherever a moment survives, and the relaxation keeps the starting symmetry unless such an order lowers it. All this is at 0 K, for perfectly ordered crystals, without zero-point energy, spin–orbit coupling or a Hubbard U. VASP gives the energies, forces and stresses, and our own optimiser moves the atoms and the cell, with the stress corrected for the finite cutoff."}, "notes": ["Ce's 4f electrons are in the valence. Functionals often place such levels poorly, and we haven't tested optB86b-vdW on them."], "structure": {"cell": {"a": 7.769}, "sites": [["Ce", "2a", 0, 0, 0], ["Fe", "8c", 0.25, 0.25, 0.25], ["P", "24g", 0, 0.1518, 0.3504]], "relaxed_in": "optB86b-vdW", "starting_structure": "a calculated one from the Materials Project", "before_relaxation": {"space_group": "Im-3", "cell": {"a": 7.751}, "sites": [["Ce", "2a", 0, 0, 0], ["Fe", "8c", 0.25, 0.25, 0.25], ["P", "24g", 0, 0.1509, 0.3515]]}}, "values": {"volume_Å3_per_atom": 13.79, "density_g_per_cm3": 5.21, "band_gap_eV": 0.45, "least_direct_gap_eV": 0.51, "magnetic_order": "none"}, "notes_on_the_results": {"notes": ["Relaxed CeFe₄P₁₂: space group Im-3, 17 atoms in the primitive cell, 13.79 Å³ per atom, 5.21 g/cm³", "Neighbours: Ce has 12 P at 2.97 Å and 8 Fe at 3.36 Å [distorted CeP₁₂ icosahedron]. Fe has 6 P at 2.23 Å and 2 Ce at 3.36 Å [FeP₆ octahedron, angles 83 to 97°]. P has 2 Fe at 2.23 Å, 2 P at 2.32 and 2.36 Å and 1 Ce at 2.97 Å. The shortest Fe–Fe distance is 3.88 Å.", "Elemental Fe couldn't be calculated in optB86b-vdW, so there is no formation energy.", "Magnetism: no moments. No lower state came from starting with parallel or opposed spins.", "Band gap (optB86b-vdW): 0.45 eV, indirect, from Γ to N. The least direct gap is 0.51 eV, at Γ."]}, "run_times": {"this_calculation": ["VASP, optB86b-vdW single point, 9 runs: from 2.2 min (17 atoms, 5×5×5 k-mesh) to 47 min (34 atoms, 54 k-points, spin-polarised, light settings) on 32 vCPUs, summing to 2.5 h.", "The learned potential PET-OMat, finite-difference Hessian to precondition DFT's relaxation (17 atoms): 10 s on 4 vCPUs (Intel Xeon).", "VASP, optB86b-vdW relaxation (17 atoms, 4×4×4 k-mesh, 3 steps): 16 min on 32 vCPUs (AMD EPYC).", "VASP, optB86b-vdW single point with band energies (17 atoms, 5×5×5 k-mesh, bands at 45 k-points): 4.5 min on 32 vCPUs (AMD EPYC).", "Together these used 92 vCPU-hours."]}}